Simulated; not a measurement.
{"material": "amorphous Zn₀.₆Ho₀.₄O₁.₂ on monolayer MoSe₂", "family": "amorphous insulators on monolayer channels", "design": {"channel": "MoSe2", "host": "Zn", "guest": "Ho", "share": 0.4, "nitrogen": 0}, "what": "one cell of amorphous Zn₀.₆Ho₀.₄O₁.₂", "formula": "Ho22Zn33O66", "method": "Quenched from the melt with the learned potential PET-MAD, which also gave the vibrations, and relaxed with its cell in r²SCAN (our DFT code). The gap with vibrations is from one snapshot, so its difference from the gap at rest is noisy. A gap is at Γ. It passes over one filled level for every 20 anions, and up to as many empty ones that are spread over fewer than ten atoms. The optical permittivity is from r²SCAN in VASP.", "check_against_measurements": {"summary": "This method failed its check, against 20 barriers for holes by photoemission on MoS₂ and WS₂ of one or more layers. A change of insulator was 1.31 eV off (root mean square), where 0.5 was allowed and predicting no change gives 1.28. The values were 1.0 eV off, and the worst, one each of TiO₂ and ZnO, 2.5 eV. Three changes of channel on silica were 0.95 eV off, against 0.57. Six conduction edges by internal photoemission were from 0.4 eV too low to 1.4 eV too high. These figures are from before hydrogen was tethered to the anions in the melt. The channel's gap, which the barrier for electrons subtracts, is unchecked, as are the density, the permittivity and the bonds.", "properties": {}}, "known_limit": "Where our DFT code holds a lanthanide's 4f shell in the core, it uses pslibrary's PAW files with an added f projector. That projector was set by agreement with VASP, so a repeat in VASP isn't wholly independent.", "caveats": ["The learned potential treated Ho as Y. DFT has Ho with its 4f shell in the core, so the edges leave out any 4f levels.", "By our own rule, a cell is partly crystallised if its cations' strongest Bragg peak is over half a perfect crystal's. Glassy ones have 0.15 to 0.4 of it, and some lie between.", "The hybrid's gaps of these glasses can miss those of real films by about 2 eV either way. Silica's is 9.9 eV against a measured 8.9 (Afanas'ev and Stesmans, 2000)."], "quench_ps": 14.7, "partly_crystallised": false, "density_g_cm3": 7.345, "optical_permittivity_zz": 4.07, "gap_ev": {"r2scan": 2.416, "hse06": 3.546, "dielectric_dependent_pbe0": 4.234, "dielectric_dependent_pbe0_with_vibrations": 4.113}, "cations": {"Ho": {"anions_around": 6.545, "median_bond_angstrom": 2.293}, "Zn": {"anions_around": 4.061, "median_bond_angstrom": 1.997}}, "largest_force_left_ev_angstrom": 0.031, "structure_from_learned_potential": {"lattice_angstrom": [[11.629, 0.0, 0.0], [0.0, 11.629, 0.0], [0.0, 0.0, 11.629]], "sites_fractional": [["O", 0.9239, 0.0557, 0.8564], ["Ho", 0.5147, 0.7366, 0.5361], ["O", 0.0574, 0.4616, 0.2382], ["O", 0.5238, 0.2415, 0.6869], ["Ho", 0.3925, 0.8396, 0.0337], ["O", 0.8436, 0.8711, 0.3211], ["Ho", 0.1648, 0.6342, 0.8373], ["Zn", 0.5619, 0.1453, 0.3798], ["O", 0.8744, 0.8989, 0.6308], ["Ho", 0.7575, 0.9836, 0.492], ["Zn", 0.0013, 0.7324, 0.0589], ["O", 0.0509, 0.431, 0.5094], ["O", 0.5561, 0.6122, 0.3852], ["Zn", 0.9764, 0.6009, 0.2436], ["O", 0.728, 0.851, 0.9038], ["O", 0.7541, 0.0281, 0.1018], ["O", 0.9136, 0.2461, 0.2902], ["O", 0.2499, 0.1906, 0.8382], ["Zn", 0.0336, 0.4506, 0.9864], ["Zn", 0.1143, 0.9588, 0.0819], ["O", 0.9592, 0.8948, 0.0887], ["O", 0.5748, 0.693, 0.717], ["O", 0.2654, 0.3317, 0.5857], ["O", 0.2798, 0.1655, 0.102], ["O", 0.1406, 0.3278, 0.0129], ["Ho", 0.0829, 0.1595, 0.9381], ["Zn", 0.3932, 0.9599, 0.4842], ["Zn", 0.3574, 0.1107, 0.9614], ["Ho", 0.7483, 0.7062, 0.3479], ["Ho", 0.2815, 0.9473, 0.7529], ["Zn", 0.8389, 0.9554, 0.9786], ["Zn", 0.5025, 0.5234, 0.0045], ["O", 0.3581, 0.7011, 0.1686], ["Ho", 0.8934, 0.0384, 0.2316], ["Zn", 0.753, 0.2319, 0.3087], ["Zn", 0.9934, 0.8094, 0.3156], ["O", 0.7034, 0.0606, 0.3155], ["Zn", 0.4944, 0.7123, 0.2612], ["O", 0.8683, 0.6529, 0.6628], ["Zn", 0.9079, 0.5003, 0.4428], ["O", 0.6216, 0.95, 0.6997], ["O", 0.9849, 0.49, 0.8115], ["O", 0.2923, 0.0702, 0.5996], ["Zn", 0.9393, 0.0463, 0.6746], ["O", 0.0941, 0.7237, 0.2099], ["Zn", 0.3884, 0.5361, 0.4156], ["O", 0.6731, 0.2914, 0.1796], ["Ho", 0.1312, 0.0262, 0.4893], ["O", 0.2592, 0.3651, 0.2796], ["Ho", 0.2346, 0.5528, 0.1683], ["Zn", 0.7026, 0.2927, 0.6256], ["Zn", 0.9005, 0.6413, 0.8294], ["O", 0.8357, 0.3894, 0.5542], ["O", 0.1091, 0.8448, 0.4319], ["O", 0.4243, 0.8127, 0.3848], ["Zn", 0.6462, 0.938, 0.207], ["Ho", 0.6016, 0.1486, 0.0849], ["O", 0.3015, 0.7627, 0.8531], ["O", 0.7354, 0.3153, 0.7958], ["O", 0.2839, 0.0153, 0.3666], ["O", 0.6145, 0.462, 0.619], ["O", 0.3683, 0.4508, 0.0772], ["O", 0.1293, 0.2027, 0.3953], ["Ho", 0.7832, 0.4397, 0.1546], ["Zn", 0.5711, 0.2763, 0.8476], ["O", 0.7793, 0.5079, 0.3347], ["O", 0.4657, 0.2442, 0.9794], ["O", 0.7522, 0.5818, 0.8728], ["Zn", 0.4521, 0.7139, 0.8153], ["Zn", 0.2704, 0.7059, 0.595], ["O", 0.038, 0.1123, 0.1166], ["Ho", 0.3089, 0.3571, 0.9212], ["Zn", 0.3769, 0.3002, 0.1616], ["Ho", 0.0949, 0.2692, 0.2108], ["O", 0.1081, 0.902, 0.6766], ["O", 0.2493, 0.6017, 0.361], ["O", 0.1577, 0.9838, 0.9148], ["O", 0.1246, 0.586, 0.0138], ["Zn", 0.782, 0.1488, 0.8035], ["O", 0.4963, 0.4509, 0.8445], ["O", 0.6703, 0.2556, 0.4506], ["Ho", 0.4279, 0.4152, 0.6531], ["Zn", 0.0334, 0.9074, 0.8308], ["O", 0.1323, 0.6392, 0.643], ["Ho", 0.2534, 0.8089, 0.3043], ["Zn", 0.8182, 0.4206, 0.8844], ["O", 0.2539, 0.472, 0.7809], ["O", 0.3886, 0.5911, 0.579], ["O", 0.4238, 0.9747, 0.8887], ["Zn", 0.161, 0.4597, 0.6368], ["O", 0.9368, 0.6639, 0.4087], ["O", 0.7956, 0.1378, 0.6293], ["O", 0.6412, 0.529, 0.0882], ["O", 0.5448, 0.029, 0.4934], ["O", 0.9368, 0.054, 0.436], ["O", 0.2563, 0.9138, 0.1445], ["O", 0.6399, 0.7732, 0.2018], ["O", 0.6523, 0.1199, 0.9019], ["Ho", 0.0015, 0.7634, 0.5755], ["Ho", 0.9566, 0.24, 0.4872], ["Ho", 0.6991, 0.6975, 0.0295], ["Zn", 0.9048, 0.4832, 0.6663], ["O", 0.0071, 0.752, 0.8827], ["O", 0.3636, 0.8387, 0.6147], ["O", 0.4984, 0.982, 0.1296], ["O", 0.056, 0.1567, 0.6325], ["O", 0.5128, 0.7006, 0.9715], ["O", 0.4477, 0.3864, 0.451], ["O", 0.6934, 0.7939, 0.5069], ["Ho", 0.3158, 0.2425, 0.4176], ["Ho", 0.6302, 0.4389, 0.4383], ["O", 0.8633, 0.6395, 0.1263], ["Zn", 0.2145, 0.2014, 0.6752], ["Ho", 0.734, 0.7987, 0.7129], ["Zn", 0.3502, 0.0505, 0.2103], ["Zn", 0.5531, 0.0893, 0.6483], ["Zn", 0.5953, 0.967, 0.8648], ["Zn", 0.6291, 0.5355, 0.7665], ["Zn", 0.1523, 0.4654, 0.385], ["O", 0.8938, 0.3739, 0.0194], ["O", 0.4477, 0.1904, 0.2717]]}, "structure_after_r2scan": {"lattice_angstrom": [[11.619, -0.03, 0.089], [-0.03, 11.58, -0.226], [0.089, -0.226, 11.502]], "sites_fractional": [["O", 0.921, 0.0573, 0.8547], ["Ho", 0.5149, 0.7363, 0.5359], ["O", 0.0576, 0.4618, 0.2452], ["O", 0.5094, 0.2405, 0.6917], ["Ho", 0.3906, 0.8395, 0.0322], ["O", 0.8433, 0.8701, 0.3219], ["Ho", 0.1657, 0.6344, 0.8385], ["Zn", 0.5627, 0.1407, 0.3804], ["O", 0.8768, 0.8976, 0.6251], ["Ho", 0.7608, 0.9811, 0.4915], ["Zn", 0.9993, 0.7368, 0.0624], ["O", 0.0517, 0.4317, 0.5129], ["O", 0.5563, 0.611, 0.3826], ["Zn", 0.9755, 0.6004, 0.2381], ["O", 0.7274, 0.8497, 0.9016], ["O", 0.7511, 0.0326, 0.1025], ["O", 0.9182, 0.2424, 0.2974], ["O", 0.2479, 0.1891, 0.8432], ["Zn", 0.033, 0.449, 0.9869], ["Zn", 0.1148, 0.965, 0.0847], ["O", 0.957, 0.8997, 0.0878], ["O", 0.5791, 0.6933, 0.7147], ["O", 0.2683, 0.3276, 0.5858], ["O", 0.2738, 0.1651, 0.1128], ["O", 0.1402, 0.327, 0.0164], ["Ho", 0.0762, 0.1603, 0.9374], ["Zn", 0.3935, 0.9587, 0.488], ["Zn", 0.3506, 0.1117, 0.9647], ["Ho", 0.7489, 0.7051, 0.3429], ["Ho", 0.2788, 0.9445, 0.7559], ["Zn", 0.8368, 0.9594, 0.9766], ["Zn", 0.4958, 0.53, 0.0054], ["O", 0.3569, 0.701, 0.1661], ["Ho", 0.8924, 0.0375, 0.2329], ["Zn", 0.7562, 0.2358, 0.3092], ["Zn", 0.9935, 0.8108, 0.3227], ["O", 0.7092, 0.0612, 0.3197], ["Zn", 0.4944, 0.7102, 0.2588], ["O", 0.8701, 0.6565, 0.6657], ["Zn", 0.9096, 0.4932, 0.4283], ["O", 0.6302, 0.9569, 0.6985], ["O", 0.9856, 0.4873, 0.8055], ["O", 0.2924, 0.0607, 0.6056], ["Zn", 0.9449, 0.0442, 0.6743], ["O", 0.0939, 0.7237, 0.2093], ["Zn", 0.3905, 0.5348, 0.4127], ["O", 0.6754, 0.2928, 0.1807], ["Ho", 0.1338, 0.029, 0.4879], ["O", 0.2605, 0.3688, 0.2834], ["Ho", 0.2319, 0.5533, 0.1699], ["Zn", 0.7059, 0.2959, 0.6201], ["Zn", 0.8989, 0.64, 0.8323], ["O", 0.8376, 0.3902, 0.5449], ["O", 0.1129, 0.8446, 0.4354], ["O", 0.4216, 0.8098, 0.3882], ["Zn", 0.646, 0.9402, 0.2064], ["Ho", 0.5975, 0.1486, 0.0878], ["O", 0.3008, 0.763, 0.8571], ["O", 0.7294, 0.313, 0.7912], ["O", 0.2878, 0.0158, 0.3683], ["O", 0.6148, 0.4597, 0.6181], ["O", 0.3649, 0.4525, 0.0791], ["O", 0.1324, 0.2013, 0.3942], ["Ho", 0.7739, 0.444, 0.144], ["Zn", 0.5663, 0.2786, 0.8506], ["O", 0.7775, 0.5066, 0.3276], ["O", 0.4604, 0.246, 0.9877], ["O", 0.7528, 0.5762, 0.8774], ["Zn", 0.4509, 0.7137, 0.8105], ["Zn", 0.2709, 0.7022, 0.5896], ["O", 0.0326, 0.1162, 0.1143], ["Ho", 0.3057, 0.3588, 0.9209], ["Zn", 0.3786, 0.3009, 0.1592], ["Ho", 0.0975, 0.2682, 0.2141], ["O", 0.106, 0.8986, 0.6822], ["O", 0.2516, 0.6073, 0.365], ["O", 0.1559, 0.9871, 0.9172], ["O", 0.1292, 0.581, 0.0132], ["Zn", 0.7741, 0.1447, 0.7955], ["O", 0.4935, 0.4511, 0.8448], ["O", 0.6655, 0.2576, 0.4511], ["Ho", 0.4288, 0.4152, 0.653], ["Zn", 0.0312, 0.9046, 0.8368], ["O", 0.1331, 0.6377, 0.6451], ["Ho", 0.2544, 0.8102, 0.304], ["Zn", 0.8274, 0.4159, 0.8708], ["O", 0.2558, 0.4716, 0.7826], ["O", 0.3919, 0.5895, 0.5806], ["O", 0.4214, 0.974, 0.8906], ["Zn", 0.1638, 0.4564, 0.6393], ["O", 0.9356, 0.6627, 0.408], ["O", 0.804, 0.1394, 0.6226], ["O", 0.6321, 0.5372, 0.0932], ["O", 0.5473, 0.0254, 0.4929], ["O", 0.9441, 0.0503, 0.4333], ["O", 0.253, 0.9117, 0.1454], ["O", 0.6404, 0.7754, 0.2034], ["O", 0.6486, 0.1232, 0.9034], ["Ho", 0.0057, 0.7616, 0.5769], ["Ho", 0.959, 0.2367, 0.4903], ["Ho", 0.6967, 0.7002, 0.0276], ["Zn", 0.9157, 0.49, 0.6524], ["O", 0.0094, 0.7487, 0.8875], ["O", 0.3663, 0.8344, 0.6209], ["O", 0.4985, 0.9799, 0.1289], ["O", 0.0605, 0.157, 0.6335], ["O", 0.5135, 0.7034, 0.9682], ["O", 0.4489, 0.3859, 0.4487], ["O", 0.6935, 0.7931, 0.5057], ["Ho", 0.3171, 0.2457, 0.4116], ["Ho", 0.63, 0.4391, 0.4356], ["O", 0.8594, 0.6405, 0.1261], ["Zn", 0.2217, 0.1996, 0.6779], ["Ho", 0.7362, 0.8006, 0.7076], ["Zn", 0.3508, 0.0497, 0.2111], ["Zn", 0.5475, 0.0892, 0.6502], ["Zn", 0.5928, 0.9673, 0.8649], ["Zn", 0.6305, 0.5366, 0.768], ["Zn", 0.1539, 0.473, 0.3905], ["O", 0.8922, 0.3715, 0.0125], ["O", 0.4537, 0.1902, 0.2687]]}, "run_times": ["r²SCAN and HSE06 on the channel in our DFT code, 2 runs (3 to 12 atoms): 10 to 58 s each on 16 vCPUs (AMD EPYC).", "melt, quench and vibrations of the glass with PET-MAD, 6 runs (121 atoms): 2,553 to 4,402 s each on 4 vCPUs (AMD EPYC).", "r²SCAN relaxation of the glass in our DFT code, 6 runs (121 atoms): 184 to 1,174 s each on 16 vCPUs (AMD EPYC, Intel Xeon).", "levels of the glass in our DFT code, once with HSE06 and twice with dielectric-dependent PBE0, 6 runs (121 atoms): 358 to 782 s each on 16 vCPUs (AMD EPYC, Intel Xeon).", "melt and quench of the film with PET-MAD, 16 runs (155 atoms): 1,091 to 3,408 s each on 4 vCPUs (AMD EPYC, Intel Xeon).", "relaxation of the sheet on the film with PET-MAD and D3, 16 runs (191 atoms): 357 to 1,257 s each on 4 vCPUs (AMD EPYC).", "r²SCAN+rVV10 relaxation of the stack in our DFT code, 15 runs (191 atoms): 108 to 207 s each on 16 vCPUs (AMD EPYC, Intel Xeon).", "r²SCAN+rVV10 relaxation of the stack in our DFT code, with no result as it stopped with an error, 2 runs: 289 to 311 s each on 16 vCPUs (AMD EPYC)."]}